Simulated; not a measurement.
{"formula": "K2Ag3Br8", "space_group": "C2/m", "property": "magnetic ground state among collinear orders", "method": {"name": "r²SCAN+rVV10", "program": "dft", "known_error": "On oxides and halides that come out as metals without a U in our tests, it told rightly whether a magnet has a net moment or is an antiferromagnet in 25 of 44, and gave moments to 32 of 38 that have no magnetic order. Its competing phases and elements may have used any of our builds. Put on one zero, their energies agreed within 0.13 meV per atom in nine of ten, but about one magnetic run in fifty ended in another state."}, "notes": ["The moments are spins alone, and a site's is that within a sphere whose radius is about 0.4 of its atom's shortest bond.", "A label such as Ag1 counts that element's sites, in the structure's order.", "Without a U, r²SCAN+rVV10 can turn an insulating oxide or halide with moments into a metal.", "r²SCAN+rVV10 can give a metal moments that are too large, or that the real one lacks, and can choose the wrong order."], "caution": "Some of these results are doubtful; see the notes after them.", "structure": {"cell": {"a": 14.242, "b": 7.48, "c": 8.068, "beta": 104.97}, "sites": [["K", "4i", 0.2747, 0, 0.8159], ["Ag", "2a", 0, 0, 0], ["Ag", "4h", 0, 0.2454, 0.5], ["Br", "4i", 0.1209, 0, 0.4393], ["Br", "4i", 0.371, 0, 0.4945], ["Br", "8j", 0.0949, 0.2407, 0.8926]], "relaxed_in": "r²SCAN+rVV10", "starting_structure": "a calculated one from the Alexandria database"}, "values": {"magnetic_order": "antiferromagnetic", "kind_of_order_is_decided_in_this_method": false, "net_moment_μB_per_formula_unit": 0.0, "site_moments_μB": {"Ag1": [0.17, -0.17], "Ag2": [0.17, -0.17], "Br1": [0.13, -0.13], "Br2": [0.13, -0.13], "Br3": [0.06, -0.06]}, "list_of_orders": [{"order": "the ground state's order (spins opposed in none of the Ag2–Ag2 pairs at 3.67 Å, half of the Ag1–Ag2 pairs at 4.43 Å and all of the Ag2–Ag2 pairs at 7.12 Å)", "energy_meV_per_magnetic_atom": -1.9}, {"order": "spins opposed in none of the Ag2–Ag2 pairs at 3.67 Å, none of the Ag1–Ag2 pairs at 4.43 Å and all of the Ag2–Ag2 pairs at 7.12 Å", "energy_meV_per_magnetic_atom": -0.9}, {"order": "parallel spins (0.2 μB on only 1/3 of the Ag)", "energy_meV_per_magnetic_atom": 0}, {"order": "spins opposed in all of the Ag2–Ag2 pairs at 3.67 Å, half of the Ag1–Ag2 pairs at 4.43 Å and half of the Ag2–Ag2 pairs at 7.12 Å (0.2 μB on only 2/3 of the Ag)", "energy_meV_per_magnetic_atom": 6.2}]}, "ground_state": {"method": "r²SCAN+rVV10", "program": "dft", "energy_above_hull_meV_per_atom": 67}, "notes_on_the_results": {"notes": ["By their coarse meshes of k-points, the list's energies can be several meV off.", "The magnetic order is undecided, since the lowest states are too close to rank with confidence. One of them has a net moment of 1.2 μB per formula unit, and the values are for another. Spins are parallel out to 3.81 Å, and opposed in half of the Ag1–Ag2 pairs at 4.43 Å.", "This is the lowest state found from 18 collinear starts. The list's distances and energies, per Ag, are from rougher runs with fewer k-points, on the structure relaxed from parallel spins. With the full k-points, and relaxed only where that promised a gain, this state lies 0.8 meV per Ag below parallel spins. Relaxing this order promised next to no gain, so its structure is the one to which the parallel start relaxed. The list leaves out further states, from +0.7 up."]}}